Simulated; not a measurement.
{"formula": "Ba3FeTc2O9", "space_group": "P-3m1", "property": "altermagnetism and spin splitting", "method": {"name": "r²SCAN+U (U = 2.5 eV on Fe)", "program": "dft", "known_error": "Its classing of a given order agreed with a second analysis for all 137 antiferromagnets in our tests, so it is as sure as the calculated order and structure."}, "notes": ["In the calculated order, spins are opposed in all of the Fe–Tc pairs at 4.01 Å and in all of the Tc–Tc pairs at 4.04 Å. The real crystal's pattern can be another.", "The remaining notes are on the crystal's structure and ground state.", "r²SCAN+U can choose the wrong magnetic order, or give one to a crystal that really has none."], "caution": "The crystal's structure or ground state is in some doubt; see the notes after the results.", "structure": {"cell": {"a": 5.686, "c": 6.967}, "sites": [["Ba", "1a", 0, 0, 0], ["Ba", "2d", "1/3", "2/3", 0.3362], ["Fe", "1b", 0, 0, 0.5], ["Tc", "2d", "1/3", "2/3", 0.8309], ["O", "3e", 0.5, 0, 0], ["O", "6i", 0.1696, 0.8304, 0.6705]], "relaxed_in": "r²SCAN+U (U = 2.5 eV on Fe)", "starting_structure": "a calculated one from the Alexandria database"}, "values": {"is_altermagnet": false, "largest_spin_moment_within_a_sphere_μB": 3.95}, "ground_state": {"method": "r²SCAN+U", "program": "dft", "energy_above_hull_meV_per_atom": 0, "magnetic_order": "antiferromagnetic"}, "notes_on_the_results": {"notes": ["It isn't an altermagnet, since a translation takes one spin's atoms to the other's, which makes the two spins' bands the same at every k-point. None of the orders that were searched is one.", "The remaining notes are on the crystal's structure and ground state.", "The ground state's Fermi level lies about 0.2 eV below a gap of about 1.1 eV, with 2 holes between them for every 30 atoms.", "The crystal comes out as a metal with its U, which suits insulators: a U favours moments, and an order of charges or orbitals that would open a gap can be missed."]}}